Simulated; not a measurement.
{"formula": "Bi", "space_group": "Pm-3m", "property": "orbital make-up of the electronic states", "method": {"name": "r²SCAN+rVV10, with Löwdin's projections of the states", "program": "our DFT code", "known_error": "In our tests on 61 crystals, our DFT code and VASP agreed within 0.05 eV on a centre and 1 point on a share nine times in ten, but another choice of orbitals often changes a share by 10 to 60% of itself, and typically moves a centre by 0.1 eV, or by 0.3 for an early metal's d and 0.7 for a metal's p."}, "notes": ["Our DFT code projects the states on free atoms' orbitals, made orthogonal by Löwdin's method, and our own script averages over energy, so counts and shares are approximate.", "A shell's centre is the mean energy of the middle 80% of its filled states, over all its element's atoms, and its marks are the means around their 10% and 90% points. Its count includes its share of the bonds, so a formally empty shell has one too.", "Energies are from the Fermi level, and states are counted down to −17 eV. A shell may have gaps between its marks, so its centre is a mean and needn't be a level. Weight in a distant band can pull a mark far out, and the centre too.", "Densities of states are of both spins, and are converged to about 5%, except beside narrow peaks and in dips. Those at the Fermi level are averaged over about 0.1 eV, so beside a steep edge they take in its tail.", "The rest of the states lies in shells that aren't named, such as most elements' outer s, or in no orbital, as between the atoms.", "These states are calculated without spin–orbit coupling, which would split Bi 6p.", "The remaining notes are on the crystal's structure and ground state.", "A measured crystal that otherwise matches it is reported with a distortion to a lower symmetry, which the calculated one lacks."], "structure": {"cell": {"a": 3.233}, "sites": [["Bi", "1a", 0, 0, 0]], "relaxed_in": "r²SCAN+rVV10", "starting_structure": "a calculated one from the Alexandria database"}, "values": {"filled_shells": {"Bi 6s": {"electrons_per_atom": 1.9, "centre_eV": -10.82, "lower_mark_eV": -12.7, "upper_mark_eV": -6.4}, "Bi 6p": {"electrons_per_atom": 3.1, "centre_eV": -2.61, "lower_mark_eV": -7.2, "upper_mark_eV": -0.6}}, "states_at_the_fermi_level_per_eV_per_atom": 0.52, "mean_states_per_eV_per_atom_in_ranges_from_the_fermi_level": {"−1.5 to 0 eV": 0.58, "−0.3 to 0 eV": 0.54, "0 to 0.3 eV": 0.51, "0 to 1.5 eV": 0.5}, "shares_at_the_fermi_level_percent": {"Bi 6p": 90, "Bi 6s": 8, "the rest": 2}, "states_at_the_fermi_level_per_eV_per_atom_of_its_element": {"Bi 6s": 0.043, "Bi 6p": 0.47}}, "ground_state": {"method": "r²SCAN+rVV10", "program": "our DFT code", "energy_above_hull_meV_per_atom": 53, "magnetic_order": "none"}, "notes_on_the_results": {"notes": ["Within 1.5 eV of the Fermi level the density of states, per eV and atom and averaged over about 0.1 eV, is highest (0.69) at the lower end of that range. Within 1.5 eV of the Fermi level it is lowest (0.48) at +1.45 eV.", "The remaining notes are on the crystal's structure and ground state.", "The crystal's relaxation began in space group P4/nmm with 2 atoms in the primitive cell, and ended within 0.03 Å of the higher symmetry of space group Pm-3m.", "The crystal lies 53 meV per atom above another structure of this formula, a measured one (COD 9009658) in space group R-3m."]}, "run_times": {"this_property": ["Our DFT code, r²SCAN+rVV10 single point with density of states (1 atom, 11×11×11 k-mesh, 20×20×20 k-mesh for the density of states): 3 s on 4 vCPUs (AMD EPYC)."]}}